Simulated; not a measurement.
{"material": "amorphous SnO₂", "defect": "H in place of O", "method": "These results are calculated by density functional theory, in the hybrid HSE06 unless a key names another functional. The film is modelled by 6 periodic cells, with no surface, which were chosen from 8 for a low energy and a wide gap. First the learned potential PET-MAD-S 1.6 quenched them from the melt at about 60 K/ps, with springs to keep hot anions from pairing. r²SCAN then aged each by keeping whichever of over 100 local disturbances lowered it, and r²SCAN+rVV10 relaxed it to zero stress. Plain r²SCAN then relaxed its atoms once more. Each site is a random O atom of a cell. The film only relaxes about the defect, and isn't melted or annealed with it, so an impurity that was there during growth may be bonded otherwise. Our plane-wave PAW DFT code relaxed each charge at fixed volume and spin, first in r²SCAN (500 eV) from distorted starts and from the neighbouring charges' structures, and then in HSE06 (450 eV) from the best of those, at the k-point (¼, ¼, ¼), with Γ too for the band edges. Spin–orbit coupling and zero-point motion are left out. Charged cells have Kumagai and Oba's correction, and vertical levels that of Gake et al., both in our own code, with the film's dielectric constants from perturbation theory in r²SCAN, at Γ in one to three of its cells.", "known_error": "In our tests, mostly on vacancies, H and main-group guests in oxides and nitrides, a site's thermodynamic level in HSE06 moved by 0.05 eV in VASP at the same structures (root mean square), by 0.2 in a cell four times as large, and by 0.2 with 60% more starts, which moved a mean of six sites by 0.1. Most hardly moved, and a few by 1 eV or more. Those starts moved HSE06's vertical levels by 0.4 eV, and formation energies in both HSE06 and r²SCAN by 0.2, apart from two sites in Si₃N₄. Where we compared them, HSE06's gaps of such cells lay from about 1.5 eV under measured ones (SiO₂ and AlN) to about 1 over (Nb₂O₅), so whether a level near an edge is in a real film's gap isn't settled.", "check_against_measurements": "In HSE06, eleven vertical levels in amorphous oxides were 0.9 eV from measured absorption, photoemission and detrapping energies (root mean square), which misses our bar of 0.6, though an absorption also has the attraction that these leave out. The error in a change was 1.2 eV, against 2.1 for predicting none. HSE06's thermodynamic levels in two silicate glasses failed against redox potentials in melts: under 80% of pairs were in order, and changes were worse than predicting none. A melt compensates each charge and these cells don't, and the errors follow the defect's charge, by about 1 eV for each unit.", "warnings": [], "definitions": "A level is the Fermi level at which two relaxed charges are equal in energy, whatever barrier lies between them. A vertical level keeps the atoms of its first charge, and has no attraction between electron and hole. Each method's edges are its own highest filled and lowest empty levels of the same cell with nothing added. They can be tail states, and they and the film's own traps can lie on the miscoordinated atoms that a fast quench leaves. U is the level at which a charge gains an electron less that at which it loses one. It is given only at sites where every carrier is on or beside the defect, so its mean needn't be the difference of the mean levels. A carrier counts as spread if under about half of it lies in a sphere of 15 atoms' volume. So small a cell can't hold a shallow, hydrogen-like state. A state with no unpaired electron is spin-restricted. Each method has its own state of each charge, which is the lowest that it found, except that one with a spread carrier has to be 0.7 eV lower to count, and one with a carrier trapped elsewhere 0.5 eV. Charges that weren't tried can be lower, as the film itself can trap further carriers. A bond is any contact within 0.45 Å of the covalent radii's sum that no third atom bridges at over 80°. Formation energies have the Fermi level at the method's own valence edge, and exchange atoms with H₂ molecules and O₂ molecules. They leave out what the glass itself gained, where undoing the defect shows a gain.", "charges_tried": ["+1", "0", "−1"], "sites": 6, "levels": [{"charges": "+1/0", "above_valence_edge_in_hse06_ev": null, "below_conduction_edge_in_hse06_ev": null, "above_valence_edge_by_site_in_hse06_ev": [null, null, null, null, null, null], "notes_on_hse06": ["At all 6 sites there is no value, as a carrier is spread over the cell at charge 0."]}, {"charges": "0/−1", "above_valence_edge_in_hse06_ev": null, "below_conduction_edge_in_hse06_ev": null, "above_valence_edge_by_site_in_hse06_ev": [null, null, null, null, null, null], "notes_on_hse06": ["At 4 of the 6 sites there is no value, as a carrier is spread over the cell at charge 0 and −1.", "At 2 of the 6 sites there is no value, as a carrier is spread over the cell at charge 0."]}, {"charges": "+1/−1", "above_valence_edge_in_hse06_ev": {"mean": 2.87, "standard_deviation": 0.0, "sites": 2}, "below_conduction_edge_in_hse06_ev": {"mean": -0.63, "standard_deviation": 0.08, "sites": 2}, "above_valence_edge_by_site_in_hse06_ev": [null, null, null, 2.87, 2.87, null], "above_valence_edge_where_all_carriers_are_on_or_beside_the_defect_in_hse06_ev": {"mean": 2.87, "sites": 1}, "above_valence_edge_in_r2scan_ev": {"mean": 2.06, "standard_deviation": 0.08, "sites": 2}, "notes_on_hse06": ["At 4 of the 6 sites there is no value, as a carrier is spread over the cell at charge −1.", "At 2 of the 6 sites it lies above the conduction edge, so charge −1 is at best metastable.", "At 1 of the 6 sites a carrier lies mainly on the film's atoms beyond the defect's first neighbours at charge −1, in a trap that the film has anyway or that the defect made."]}], "vertical_levels": [{"from_charge": "−1", "to_charge": "0", "above_valence_edge_in_hse06_ev": {"mean": 1.64, "sites": 1}, "below_conduction_edge_in_hse06_ev": {"mean": 0.56, "sites": 1}, "above_valence_edge_by_site_in_hse06_ev": [null, null, null, 1.64, null, null], "notes_on_hse06": ["At 5 of the 6 sites there is no value, as a carrier lay away from the defect, the orbital nearest the gap wasn't the defect's, the changed state wasn't found on it, or a calculation failed. The mean leaves such sites out."]}], "states_in_hse06": [{"charge": "+1", "sites_where_it_is_the_lowest_of_the_charges_tried_somewhere_in_the_gap": 6, "sites_by_unpaired_electrons": {"0": 6}, "bonds_of_the_added_H": {"Sn": {"mean_number": 1.0, "mean_length_angstrom": 1.79}, "O": {"mean_number": 0.2, "mean_length_angstrom": 0.98}}, "formation_energy_in_hse06_ev": {"mean": 0.0, "standard_deviation": 0.45, "sites": 6}, "formation_energy_in_r2scan_ev": {"mean": 1.09, "standard_deviation": 0.43, "sites": 6}}, {"charge": "0", "sites_by_where_its_carriers_lie": {"some spread over the cell": 6}, "sites_where_it_is_the_lowest_of_the_charges_tried_somewhere_in_the_gap": 0}, {"charge": "−1", "sites_by_where_its_carriers_lie": {"some spread over the cell": 4, "on or beside the defect": 1, "some trapped elsewhere in the film": 1}, "sites_where_it_is_the_lowest_of_the_charges_tried_somewhere_in_the_gap": 0, "sites_by_unpaired_electrons": {"0": 2}, "the_guests_spin_and_bonds_are_of": "the 1 of these sites with no carrier elsewhere", "bonds_of_the_added_H": {"Sn": {"mean_number": 1.0, "mean_length_angstrom": 1.7}}, "formation_energy_in_hse06_ev": {"mean": 6.16, "standard_deviation": 0.21, "sites": 2}, "formation_energy_in_r2scan_ev": {"mean": 5.57, "standard_deviation": 0.1, "sites": 2}}], "film": {"cells": 6, "atoms_in_a_cell": {"O": 70, "Sn": 35}, "atoms_of_all_its_cells_by_number_of_bonds_in_r2scan": {"O": {"2": 32, "3": 369, "4": 19}, "Sn": {"5": 31, "6": 161, "7": 18}}, "density_in_r2scan_rvv10_g_per_cm3": 6.65, "static_dielectric_constant_in_r2scan": 14.85, "electronic_dielectric_constant_in_r2scan": 4.44, "gap_in_hse06_ev": 2.31, "gap_in_r2scan_ev": 1.22, "cells_found_to_trap_one_hole_stably_with_nothing_added_in_hse06": "6 of 6", "level_of_that_hole_above_valence_edge_in_hse06_ev": {"mean": 0.95, "standard_deviation": 0.16, "sites": 6}, "cells_found_to_trap_one_electron_stably_with_nothing_added_in_hse06": "0 of 6"}, "run_times": ["a batch of r²SCAN relaxations in our DFT code, 66 runs (105 atoms): 14 to 944 s each on 16 vCPUs (AMD EPYC, Intel Xeon).", "a batch of r²SCAN single points in our DFT code, 6 runs (105 atoms): 9 to 14 s each on 16 vCPUs (AMD EPYC).", "a batch of HSE06 relaxations in our DFT code, 33 runs (2 to 105 atoms): 13 to 1,176 s each on 16 vCPUs (AMD EPYC).", "a batch of HSE06 single points in our DFT code, 7 runs (105 atoms): 34 to 266 s each on 16 vCPUs (AMD EPYC)."]}